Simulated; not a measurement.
{"formula": "Y2BiO5", "space_group": "P2_1/c", "property": "phonon spectrum", "method": {"name": "harmonic phonons by finite displacements in r²SCAN", "program": "Our DFT code for the forces and phonopy 4.13 for the interpolation, with our own scripts for the force constants and sums", "known_error": "In our tests of r²SCAN, 11 of 136 crystals with a measured structure had an imaginary mode, and in 7 crystals whose lowest mode was at 20i to 73i cm⁻¹, VASP's lay within 9 cm⁻¹ of it."}, "notes": ["The force constants are from frozen waves at 8 distinct wavevectors, on a superlattice that is at least 13 Å across.", "The electrons are smeared by 0.15 eV, which weakens any anomaly that comes from the Fermi surface.", "The zone's boundary is listed only where a wave doubles the cell.", "In a metal an imaginary mode can depend on the functional: in our test on a compound without moments, one of about 70i cm⁻¹ in r²SCAN was a real 75 in PBEsol.", "The k-points can move a metal's low modes far: in our tests a denser mesh raised one by half in one metal, and made a large imaginary one real in another.", "The dispersion's lines are in the reciprocal axes of the conventional cell, and run from Γ up to the wave that doubles the primitive cell. A point with * is interpolated, which is least sure for the lowest branches, and can make a real mode imaginary. Only the lowest and the highest modes are listed, and … stands for the rest.", "A negative frequency is an imaginary one.", "Wavevectors q are in the reciprocal axes of the conventional cell.", "The vibrations are calculated without spin–orbit coupling, which can shift them with such heavy atoms."], "caution": "Some of these results are doubtful; see the notes after them.", "structure": {"cell": {"a": 9.365, "b": 7.313, "c": 6.683, "beta": 106.54}, "sites": [["Y", "4e", 0.0065, 0.1253, 0.2402], ["Y", "4e", 0.3408, 0.1295, 0.0418], ["Bi", "4e", 0.3313, 0.6189, 0.0568], ["O", "4e", 0.099, 0.127, 0.9463], ["O", "4e", 0.0993, 0.6202, 0.9709], ["O", "4e", 0.283, 0.6403, 0.3597], ["O", "4e", 0.2834, 0.1109, 0.3468], ["O", "4e", 0.4794, 0.1203, 0.7681]], "relaxed_in": "r²SCAN", "starting_structure": "a calculated one from the Alexandria database"}, "values": {"has_imaginary_modes": true, "most_imaginary_frequency_cm-1": -369, "most_imaginary_at": "q = (1/2, 0, 0)", "highest_frequency_cm-1": 619, "optical_frequencies_at_gamma_cm-1": [-367, -292, 57, 76, 77, 87, 89, 92, 97, 101, 104, 111, 113, 117, 124, 124, 126, 126, 134, 145, 148, 151, 152, 154, 158, 158, 172, 176, 178, 190, 207, 209, 212, 213, 215, 222, 233, 238, 246, 249, 250, 251, 260, 262, 266, 267, 277, 282, 290, 297, 300, 310, 313, 321, 325, 326, 331, 336, 349, 349, 364, 366, 375, 378, 391, 401, 403, 403, 414, 419, 426, 436, 440, 441, 442, 455, 459, 465, 475, 477, 482, 488, 493, 506, 521, 542, 544, 558, 562, 569, 569, 575, 619], "frequencies_at_zone_boundary_cm-1": {"q = (1/2, 0, 0)": [-369, -249, 41, 48, 63, 63, 76, 76, 78, 83, 95, 97, 103, 104, 107, 111, 118, 121, 122, 128, 129, 138, 138, 149, 150, 150, 156, 161, 166, 172, 172, 192, 193, 205, 209, 210, 216, 217, 223, 226, 233, 234, 246, 251, 256, 257, 258, 262, 265, 282, 295, 299, 302, 307, 310, 319, 321, 325, 330, 338, 340, 340, 347, 353, 357, 371, 377, 392, 402, 408, 412, 413, 416, 430, 435, 436, 438, 445, 462, 465, 468, 479, 481, 481, 489, 493, 502, 521, 544, 546, 549, 560, 570, 572, 577, 619], "q = (0, 0, 1/2)": [-314, -314, 52, 52, 70, 70, 83, 83, 88, 88, 96, 96, 99, 99, 111, 111, 123, 123, 127, 127, 137, 137, 144, 144, 145, 145, 159, 159, 167, 167, 176, 176, 186, 186, 201, 201, 220, 220, 230, 230, 236, 236, 251, 251, 254, 254, 260, 260, 276, 276, 292, 292, 310, 310, 319, 319, 321, 321, 327, 327, 346, 346, 350, 350, 364, 364, 372, 372, 405, 405, 424, 424, 433, 433, 442, 442, 450, 450, 458, 458, 465, 465, 473, 473, 486, 486, 518, 518, 546, 546, 552, 552, 571, 571, 602, 602], "q = (1/2, 0, 1/2)": [-312, -312, 68, 68, 74, 74, 78, 78, 85, 85, 93, 93, 100, 100, 115, 115, 120, 120, 131, 131, 136, 136, 144, 144, 147, 147, 154, 154, 162, 162, 165, 165, 190, 190, 194, 194, 220, 220, 232, 232, 235, 235, 244, 244, 263, 263, 276, 276, 283, 283, 290, 290, 298, 298, 309, 309, 323, 323, 335, 335, 340, 340, 360, 360, 368, 368, 374, 374, 400, 400, 420, 420, 435, 435, 441, 441, 450, 450, 455, 455, 464, 464, 479, 479, 484, 484, 511, 511, 544, 544, 558, 558, 568, 568, 603, 603], "q = (1/2, 1/2, 0)": [-103, -103, 39, 39, 75, 75, 78, 78, 85, 85, 90, 90, 115, 115, 118, 118, 123, 123, 130, 130, 135, 135, 144, 144, 159, 159, 170, 170, 180, 180, 182, 182, 186, 186, 196, 196, 198, 198, 219, 219, 226, 226, 237, 237, 248, 248, 266, 266, 278, 278, 292, 292, 298, 298, 310, 310, 315, 315, 328, 328, 335, 335, 358, 358, 366, 366, 388, 388, 405, 405, 411, 411, 426, 426, 433, 433, 449, 449, 462, 462, 480, 480, 485, 485, 492, 492, 513, 513, 543, 543, 553, 553, 571, 571, 603, 603], "q = (0, 1/2, 0)": [-101, -101, 45, 45, 52, 52, 75, 75, 85, 85, 103, 103, 115, 115, 117, 117, 122, 122, 126, 126, 137, 137, 142, 142, 148, 148, 162, 162, 169, 169, 177, 177, 190, 190, 201, 201, 204, 204, 217, 217, 228, 228, 244, 244, 258, 258, 265, 265, 278, 278, 283, 283, 301, 301, 314, 314, 318, 318, 329, 329, 336, 336, 357, 357, 366, 366, 382, 382, 403, 403, 409, 409, 425, 425, 432, 432, 451, 451, 466, 466, 478, 478, 483, 483, 494, 494, 513, 513, 541, 541, 554, 554, 570, 570, 603, 603], "q = (0, 1/2, 1/2)": [-82, -82, -15, -15, 77, 77, 80, 80, 91, 91, 98, 98, 106, 106, 117, 117, 121, 121, 127, 127, 142, 142, 144, 144, 154, 154, 160, 160, 171, 171, 181, 181, 200, 200, 202, 202, 206, 206, 221, 221, 224, 224, 226, 226, 246, 246, 248, 248, 287, 287, 296, 296, 308, 308, 317, 317, 317, 317, 328, 328, 339, 339, 355, 355, 364, 364, 366, 366, 411, 411, 418, 418, 434, 434, 439, 439, 446, 446, 454, 454, 474, 474, 483, 483, 493, 493, 511, 511, 549, 549, 556, 556, 574, 574, 597, 597], "q = (1/2, 1/2, 1/2)": [-82, -82, 17, 17, 77, 77, 87, 87, 91, 91, 93, 93, 104, 104, 119, 119, 128, 128, 132, 132, 147, 147, 148, 148, 156, 156, 157, 157, 168, 168, 170, 170, 198, 198, 199, 199, 209, 209, 218, 218, 226, 226, 232, 232, 248, 248, 251, 251, 284, 284, 293, 293, 294, 294, 319, 319, 326, 326, 330, 330, 341, 341, 351, 351, 356, 356, 362, 362, 408, 408, 421, 421, 442, 442, 444, 444, 447, 447, 448, 448, 477, 477, 480, 480, 497, 497, 509, 509, 548, 548, 560, 560, 571, 571, 598, 598]}, "dispersion_cm-1": {"(ζ, 0, 0)": {"ζ = 0": [-367, -292, 0, 0, 0, 57, 76, 77, 87, 89, 92, 97, 101, 104, 111, 113, 117, "…", 562, 569, 569, 575, 618], "ζ = 1/4*": [-368, -270, 26, 30, 45, 64, 71, 73, 85, 86, 94, 100, 102, 103, 108, "…", 561, 569, 571, 576, 619], "ζ = 1/2": [-369, -249, 41, 48, 63, 63, 76, 76, 78, 83, 95, 97, 103, 104, 107, "…", 560, 570, 572, 577, 619]}, "(0, ζ, 0)": {"ζ = 0": [-367, -292, 0, 0, 0, 57, 76, 77, 87, 89, 92, 97, 101, 104, 111, 113, 117, "…", 562, 569, 569, 575, 618], "ζ = 1/4*": [-285, -230, 17, 43, 57, 59, 68, 77, 84, 92, 96, 98, 101, 105, 111, "…", 561, 568, 569, 588, 614], "ζ = 1/2": [-101, -101, 45, 45, 52, 52, 75, 75, 85, 85, 103, 103, 115, 115, 117, 117, 122, 122, 126, 126, 137, 137, 142, 142, 148, 148, 162, 162, 169, 169, "…", 513, 513, 541, 541, 554, 554, 570, 570, 603, 603]}, "(0, 0, ζ)": {"ζ = 0": [-367, -292, 0, 0, 0, 57, 76, 77, 87, 89, 92, 97, 101, 104, 111, 113, 117, "…", 562, 569, 569, 575, 618], "ζ = 1/4*": [-351, -289, 26, 39, 74, 75, 76, 82, 86, 89, 92, 98, 101, 102, 111, "…", 560, 566, 570, 588, 613], "ζ = 1/2": [-314, -314, 52, 52, 70, 70, 83, 83, 88, 88, 96, 96, 99, 99, 111, 111, 123, 123, 127, 127, 137, 137, 144, 144, 145, 145, 159, 159, 167, 167, "…", 518, 518, 546, 546, 552, 552, 571, 571, 602, 602]}}, "density_of_states": {"bin_width_cm-1": 40, "percent_of_modes": [0, 5, 10, 11, 8, 8, 7, 7, 8, 4, 8, 8, 5, 4, 4, 1], "percent_imaginary": 2.3}, "mean_frequency_cm-1": null, "zero_point_energy_meV_per_atom": null, "vibrational_entropy_J_per_K_mol_atoms": null, "isochoric_heat_capacity_J_per_K_mol_atoms": null}, "ground_state": {"method": "r²SCAN", "program": "our DFT code", "energy_above_hull_meV_per_atom": 101, "magnetic_order": "none"}, "notes_on_the_results": {"notes": ["The imaginary modes weren't calculated again with more k-points, although too few can make one where the bands are steep.", "There are imaginary modes at 8 of the 8 wavevectors that were calculated. The lowest calculated mode is 369i cm⁻¹ at q = (1/2, 0, 0). It has 96% of its kinetic energy on O. O moves furthest. So the crystal, as calculated, would distort at 0 K.", "The sums over the modes don't count as values, since they need every mode to be real. With every imaginary mode, which is 2.3% of all, taken as a real one of the same size, the sums over the zone give a mean frequency of 290 cm⁻¹, a zero-point energy of 54.0 meV per atom, and at 298 K an entropy of 23.2 and a heat capacity of 20.7 J/(K·mol of atoms). The lowest gap in the spectrum runs from 526 to 540 cm⁻¹.", "It's calculated as a metal, without LO–TO splitting, so if the real crystal has a gap, the top of each band of modes may be too low.", "The remaining notes are on the crystal's structure and ground state.", "The ground state's bands, in r²SCAN, touch or overlap only slightly, and that functional can close a real gap."]}, "run_times": {"this_property": ["Our DFT code, r²SCAN single point, 217 runs: from 15 s (32 atoms, 96 k-points) to 6.0 min (64 atoms, 48 k-points) on 16 vCPUs, summing to 7.3 h.", "phonopy, phonon spectrum and thermal properties from given force constants (32 atoms): 4 s on 4 vCPUs (AMD EPYC).", "phonopy, phonon density of states from given force constants (32 atoms): 2 s on 4 vCPUs (AMD EPYC).", "phonopy, phonon dispersion from given force constants (32 atoms): 3 s on 4 vCPUs (AMD EPYC).", "Together these used 118 vCPU-hours."]}}